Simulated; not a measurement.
{"formula": "Mg3PdGa", "space_group": "Pm", "property": "optical response and colour of a metal", "method": {"name": "r²SCAN", "program": "dft", "known_error": "In our tests on 21 metals, its reflectance near 633 nm missed the measured one by 4 percentage points in the median, but by 19 to 28 in copper, TiN and AuAl₂, and in an earlier test by 38 in VN."}, "notes": ["The spectrum is that of independent particles, without local fields or spin–orbit coupling. The free electrons' damping isn't calculated, but taken as 0.1 eV. The transitions between bands are smeared by 0.1 eV, and their lifetimes, which would smooth peaks and dips, are left out.", "A reflectance is a flat surface's at normal incidence, and the colour is that of its mirror reflection in daylight. They and ε are means over polarisations. The film is free-standing and has that mean ε, and the sunlight is AM1.5G. The sphere is far smaller than the wavelength, and a value for a range is a mean over photon energy.", "The lowest plasmon is taken as the first energy at which ε₁ rises through zero with an ε₂ under 2, or under 5 if that zero is sharp. The strongest peak of energy loss can lie far higher. Over 8 eV ε₁ often grazes zero, so the plasmon can be many eV wide, and another zero could have counted. Its energy hasn't been tested against measurement."], "caution": "The crystal's structure or ground state is in some doubt; see the notes after the results.", "values": {"unscreened_plasma_energy_of_free_electrons_eV": 4.97, "least_unscreened_plasma_energy_over_polarisations_eV": 4.32, "polarisation_of_plasmon_and_onset": "in the direction in which the crystal conducts best", "lowest_plasmon_eV": 12.28, "interband_onset_eV": null, "reflectance_percent": {"450 nm": 72, "550 nm": 73, "633 nm": 73, "650 nm": 72}, "permittivity_at_633_nm": {"ε1": -18, "ε2": 26}, "interband_ε2": {"0.5 eV": 102, "0.75 eV": 56, "1 eV": 46, "1.25 eV": 42, "1.5 eV": 35, "2 eV": 25, "3 eV": 8.8, "5 eV": 3.6}, "plasmonic_quality_−ε1/ε2_at_633_nm": 0.7, "colour_CIELAB": {"L*": 89, "a*": -1, "b*": 1, "C*": 1}, "sunlight_absorbed_by_an_opaque_piece_percent": 27, "daylight_through_a_10_nm_film_percent": 18, "width_of_hyperbolic_range_eV": 0.0, "absorption_of_a_small_sphere_in_water_um2_per_um3": {"400 to 700 nm": 12, "700 to 1350 nm": 3.3}, "mean_interband_ε2_from_800_to_2500_nm": 51}, "structure": {"cell": {"a": 5.546, "b": 4.451, "c": 7.917, "beta": 109.32}, "sites": [["Mg", "1a", 0, 0, 0], ["Mg", "1a", 0.0874, 0, 0.4354], ["Mg", "1a", 0.3914, 0, 0.8085], ["Mg", "1a", 0.6301, 0, 0.5232], ["Mg", "1b", 0.2875, 0.5, 0.2526], ["Mg", "1b", 0.9682, 0.5, 0.714], ["Pd", "1b", 0.4033, 0.5, 0.6167], ["Pd", "1b", 0.8014, 0.5, 0.3402], ["Ga", "1a", 0.5774, 0, 0.1678], ["Ga", "1b", 0.689, 0.5, 0.9817]], "relaxed_in": "r²SCAN", "starting_structure": "a calculated one from the Alexandria database"}, "ground_state": {"method": "r²SCAN", "program": "dft", "energy_above_hull_meV_per_atom": 84, "magnetic_order": "none"}, "notes_on_the_results": {"notes": ["The free electrons' plasma energy is 4.97 eV (5.7 along b, 4.8 at 5° from c and 4.3 nearly perpendicular to the bc plane). The plasmon is given for light polarised in the direction in which the crystal conducts best. With the transitions between bands, the lowest plasmon lies at 12.28 eV, where that polarisation's ε₁ rises through zero and ε₂, with the free electrons' part, is 0.63.", "For light polarised in the direction in which the crystal conducts best, the ε₂ of the transitions between bands is already over 1 at 0.3 eV, the lowest energy that is looked at, so no onset is given. A clear window, in which it stays under 1 just above the plasmon, is looked for only where the plasmon lies under 5 eV.", "At 633 nm, depending on the polarisation, the reflectance runs from 70 to 75%, a contrast of 5 points.", "The absorption of a small sphere of it in water has no strong, clear peak between 0.5 and 5 eV, but rises to 146 μm² per μm³ by 5 eV. The sphere's plasmon needs ε₁ near −3.5 and a small ε₂.", "The remaining notes are on the crystal's structure and ground state.", "Started from a learned potential's guess instead, DFT relaxes the crystal into another form, with space group Pm and 19.09 Å³ per atom, which is 9 meV per atom lower.", "Another structure of this formula, one from Alexandria in space group Pmmn, lies 57 meV per atom below the crystal."]}, "run_times": {"this_property": ["r²SCAN single point with independent-particle optics (10 atoms, 324 k-points, 128 bands, k·p interpolation between the k-points): 5.1 min on 4 vCPUs (Intel Xeon)."]}}